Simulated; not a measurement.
{"formula": "AgAs3O8", "space_group": "C2/m", "property": "phonon spectrum", "method": {"name": "harmonic phonons by finite displacements in r²SCAN", "program": "Our DFT code for the forces and phonopy 4.13 for the interpolation, with our own scripts for the force constants and sums", "known_error": "In our tests of r²SCAN, 11 of 136 crystals with a measured structure had an imaginary mode, and in 7 crystals whose lowest mode was at 20i to 73i cm⁻¹, VASP's lay within 9 cm⁻¹ of it."}, "notes": ["The force constants are from frozen waves at 6 distinct wavevectors, on a superlattice that is at least 9 Å across.", "The LO–TO splitting is from Born charges and ε∞ found by perturbation theory in our DFT code with r²SCAN.", "The optical frequencies at Γ are without the shift of the longitudinal modes.", "The zone's boundary is listed only where a wave doubles the cell.", "The dispersion's lines are in the reciprocal axes of the conventional cell, and run from Γ up to the wave that doubles the primitive cell. A point with * is interpolated, which is least sure for the lowest branches, and can make a real mode imaginary. At ζ = 0 the longitudinal modes have their shift for that direction. On a superlattice under 10 Å across, a low mode with * can be off by half or more, as one was in our test of HfVGe.", "A negative frequency is an imaginary one.", "Wavevectors q are in the reciprocal axes of the conventional cell.", "The remaining notes are on the crystal's structure and ground state.", "r²SCAN puts Cu's and Ag's filled d levels too high, so such a compound's gap is typically 0.8 to 1.5 eV too narrow, and can close."], "caution": "Some of these results are doubtful; see the notes after them.", "structure": {"cell": {"a": 7.931, "b": 5.252, "c": 7.601, "beta": 88.77}, "sites": [["Ag", "2a", 0, 0, 0], ["As", "2c", 0, 0, 0.5], ["As", "4i", 0.3499, 0, 0.7033], ["O", "4i", 0.2261, 0, 0.5208], ["O", "4i", 0.2708, 0, 0.9022], ["O", "8j", 0.0173, 0.2414, 0.3249]], "relaxed_in": "r²SCAN", "starting_structure": "a calculated one from the Open Quantum Materials Database"}, "values": {"has_imaginary_modes": true, "most_imaginary_frequency_cm-1": -45, "most_imaginary_at": "q = (1, 0, 0)", "highest_frequency_cm-1": 969, "optical_frequencies_at_gamma_cm-1": [30, 62, 68, 123, 144, 151, 163, 206, 233, 241, 261, 273, 298, 309, 316, 360, 365, 371, 394, 432, 463, 476, 486, 564, 567, 687, 713, 736, 794, 858, 881, 939, 963], "highest_longitudinal_frequency_at_gamma_cm-1": 969, "frequencies_at_zone_boundary_cm-1": {"q = (1, 0, 0)": [-45, 26, 37, 75, 110, 125, 143, 146, 153, 185, 217, 235, 251, 261, 288, 291, 298, 311, 316, 347, 362, 439, 443, 494, 505, 507, 509, 595, 684, 718, 794, 824, 851, 900, 939, 955], "q = (1, 0, 1/2)": [-31, 44, 60, 83, 97, 108, 142, 144, 155, 179, 226, 237, 252, 253, 285, 295, 302, 304, 316, 345, 364, 439, 443, 494, 506, 506, 508, 595, 684, 718, 794, 830, 844, 900, 941, 955], "q = (0, 0, 1/2)": [14, 25, 44, 44, 62, 70, 107, 135, 147, 179, 224, 232, 238, 252, 276, 286, 322, 322, 359, 365, 372, 394, 432, 463, 481, 486, 567, 606, 687, 714, 736, 794, 881, 885, 964, 968], "q = (1/2, 1/2, 0)": [28, 48, 76, 84, 113, 116, 165, 165, 174, 214, 228, 252, 253, 267, 274, 296, 300, 307, 334, 354, 370, 394, 442, 482, 488, 495, 540, 566, 728, 768, 787, 811, 845, 899, 944, 949], "q = (1/2, 1/2, 1/2)": [34, 54, 55, 92, 104, 130, 162, 162, 185, 211, 229, 243, 252, 254, 283, 300, 306, 309, 324, 353, 370, 391, 441, 481, 490, 498, 541, 566, 728, 767, 789, 808, 844, 896, 948, 949]}, "dispersion_cm-1": {"(ζ, 0, 0)": {"ζ = 0": [0, 0, 0, 30, 62, 68, 123, 144, 151, 163, 206, 233, 241, 261, 273, 309, 310, 341, 365, 371, 374, 394, 432, 463, 486, 515, 567, 567, 687, 713, 736, 852, 879, 881, 946, 963], "ζ = 1/2*": [-20, 26, 42, 78, 78, 96, 112, 150, 154, 172, 209, 243, 257, 268, 270, 281, 300, 326, 348, 348, 380, 409, 460, 462, 491, 509, 545, 585, 684, 717, 759, 846, 857, 898, 942, 960], "ζ = 1": [-45, 26, 37, 75, 110, 125, 143, 146, 153, 185, 217, 235, 251, 261, 288, 291, 298, 311, 316, 347, 362, 439, 443, 494, 505, 507, 509, 595, 684, 718, 794, 824, 851, 900, 939, 955]}, "(0, ζ, 0)": {"ζ = 0": [0, 0, 0, 37, 62, 68, 123, 144, 155, 163, 206, 234, 241, 261, 298, 309, 316, 353, 360, 371, 389, 394, 432, 463, 476, 487, 564, 567, 687, 736, 794, 846, 858, 881, 939, 963], "ζ = 1/2*": [33, 39, 69, 92, 109, 120, 164, 177, 182, 213, 224, 232, 250, 277, 279, 292, 294, 314, 349, 350, 365, 392, 452, 467, 492, 495, 541, 564, 743, 754, 787, 825, 836, 895, 945, 948], "ζ = 1": [-45, 26, 37, 75, 110, 125, 143, 146, 153, 185, 217, 235, 251, 261, 288, 291, 298, 311, 316, 347, 362, 439, 443, 494, 505, 507, 509, 595, 684, 718, 794, 824, 851, 900, 939, 955]}, "(0, 0, ζ)": {"ζ = 0": [0, 0, 0, 30, 62, 75, 134, 144, 151, 163, 206, 233, 241, 261, 273, 298, 309, 327, 361, 365, 371, 394, 432, 463, 480, 486, 567, 607, 687, 713, 736, 795, 881, 885, 963, 968], "ζ = 1/4*": [16, 23, 25, 43, 57, 69, 123, 141, 146, 173, 214, 235, 238, 257, 275, 291, 315, 326, 360, 365, 372, 394, 432, 463, 481, 486, 567, 607, 687, 713, 736, 794, 881, 885, 964, 968], "ζ = 1/2": [14, 25, 44, 44, 62, 70, 107, 135, 147, 179, 224, 232, 238, 252, 276, 286, 322, 322, 359, 365, 372, 394, 432, 463, 481, 486, 567, 606, 687, 714, 736, 794, 881, 885, 964, 968]}}, "density_of_states": {"bin_width_cm-1": 50, "percent_of_modes": [6, 7, 7, 6, 8, 10, 9, 6, 3, 8, 3, 4, 0, 1, 4, 4, 4, 4, 3, 3], "percent_imaginary": 0.4}, "mean_frequency_cm-1": null, "zero_point_energy_meV_per_atom": null, "vibrational_entropy_J_per_K_mol_atoms": null, "isochoric_heat_capacity_J_per_K_mol_atoms": null}, "ground_state": {"method": "r²SCAN", "program": "our DFT code", "energy_above_hull_meV_per_atom": 39, "magnetic_order": "none"}, "notes_on_the_results": {"notes": ["There are imaginary modes at 2 of the 6 wavevectors that were calculated. The lowest calculated mode is 45i cm⁻¹ at the zone-boundary point q = (1, 0, 0). It has 98% of its kinetic energy on O. O moves furthest. So the crystal would distort at 0 K, unless zero-point motion prevents it. Heat can make such a structure stable, which harmonic phonons can't show.", "The sums over the modes don't count as values, since they need every mode to be real. With every imaginary mode, which is 0.4% of all, taken as a real one of the same size, the sums over the zone give a mean frequency of 401 cm⁻¹, a zero-point energy of 74.5 meV per atom, and at 298 K an entropy of 20.8 and a heat capacity of 18.0 J/(K·mol of atoms). The lowest gap in the spectrum runs from 607 to 683 cm⁻¹."]}, "run_times": {"this_property": ["Our DFT code, r²SCAN single point, 27 runs (12 atoms, 128 k-points): 20 to 30 s each on 4 vCPUs (AMD EPYC), summing to 12 min.", "Our DFT code, r²SCAN single point, 74 runs (24 atoms, 64 k-points): 10 to 20 s each on 16 vCPUs (AMD EPYC), summing to 18 min.", "Our DFT code, r²SCAN DFPT permittivity and Born charges with their ground state (12 atoms, 128 k-points, further k-points of its own for the field's response): 48 s on 16 vCPUs (AMD EPYC).", "phonopy, phonon spectrum and thermal properties from given force constants (12 atoms): 4 s on 4 vCPUs (AMD EPYC).", "phonopy, phonon density of states from given force constants (12 atoms): 2 s on 4 vCPUs (AMD EPYC).", "phonopy, phonon dispersion from given force constants (12 atoms): 2 s on 4 vCPUs (AMD EPYC).", "Together these used 5.8 vCPU-hours."]}}